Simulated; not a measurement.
{"kind": "a ferroelectric domain wall in a random alloy", "material": "Al₀.₃₃₃Sc₀.₃₃₃Ga₀.₃₃₃N", "phase": "wurtzite (P6₃mc), whose non-polar parent has flat hexagonal layers. That phase is assumed, and needn't be the stable one, nor switch in practice", "condition": "on its own relaxed lattice", "wall": "180° wall on (11-20), the armchair inversion boundary", "method": "Plane-wave PAW DFT at 0 K, with no applied field and no zero-point energy, in the DFT code, whose builds are named with the runs below. The main method is r²SCAN+rVV10, on whose forces the structures were relaxed. The periodic cell has 240 sites and two walls, and is 25 Å long. It holds one random arrangement (number 1), with the guests spread evenly over the planes, and its lattice is the single domain's, relaxed in the host's shape. The wall's energy is the mean of four walls, from two cells in which the domains have changed places, so that the alloy's local preference for either domain cancels. One wall was then put at four places, 1.6 Å apart, which climbing elastic bands join, with the wall held flat, so that all the rows of atoms in one plane reverse together. A wall that moves row by row meets lower barriers. The learned potential PET-MAD proposed starts and steps. It relaxed 6 shaken copies of each single domain, 11 of each place of the wall and several starting paths for each band, and DFT tried the lowest. A copy of a single domain in which a row had reversed wasn't counted, though in a rich alloy one can be lower. The values in r²SCAN, PBEsol, LDA and HSE06 are single points on the main method's structures, stretched as each one's lattice of the pure host is, which tend to agree better than separate relaxations would. In a rich alloy the pure host's stretch leaves the other methods under stress. The DFT code's energies are on a shifted 2×2×1 k-mesh, at a cutoff of 540 eV (510 in HSE06). Its search for lower electronic states was on for each of those points, which were closed shells, without spin.", "numerical_checks": "One arrangement in a small cell is only a sample. Along one series of AlScN the wall's energy strayed from a smooth trend by up to about 20%. Barriers hold only for the cell that is named, since in AlN eight lone defects' effects on one changed by 100% of their mean size, on average, in a cell of twice the area.", "series": ["The 180° wall on (11-20), the armchair inversion boundary, in AlN alloyed with Sc and Ga in the ratio 1:1, in arrangement 1, changing the share of its Al that is replaced", "The 180° wall on (11-20), the armchair inversion boundary, in AlN with about 67% of its Al replaced, in arrangement 1, changing the guests"], "lab_check": "No measured barrier or binding energy was found, nor any directly measured wall energy, so those are unchecked. The main method met five of six marks on walls' structure and gap, which were set beforehand. At GaN's (10-10) wall one domain's Ga layers lie 7.5 pm along c from the other's N layers, against a measured 8 ± 1 (7% less), and the wall expands by 4.7 pm, against 0 ± 4, which is the miss (1.7% of the planes' spacing; Labat et al., doi:10.1021/acsnano.5b03857). That plane is lower than (11-20), as is seen. The gap there is unchanged within 0.4%, where luminescence suggests a fall of 0.55% (arXiv:1607.04036). That met its mark only barely, so small changes of a gap shouldn't be trusted. In GaN with 31% Sc, the steps between facing columns are 2% larger for the metals, and 15% smaller for N, than those imaged in a film that its authors modelled at that share (arXiv:2312.08645).", "wall_energy_mJ_per_m2": {"r²SCAN+rVV10": 215, "r²SCAN": 205, "PBEsol": 199, "LDA": 211, "HSE06": 201}, "mean_barrier_of_the_three_steps_in_both_directions_mJ_per_m2": {"r²SCAN+rVV10": 199, "r²SCAN": 200, "PBEsol": 180, "LDA": 189, "HSE06": 198}, "agreement": "The methods agree on the sign of the wall's energy, and span 7% of the largest value. The methods agree on the sign of the mean barrier to one step of the wall, and span 10% of the largest value.", "frame": "The wall lies in the xy plane, with the domain A above it and B below, and a step moves it upwards, so that B grows. From the non-polar parent, A's cations are shifted against its anions towards +x, and B's towards −x, and at a 90° wall both towards +z as well. A row is a line of atoms along x.", "steps": [{"band": 1, "cations_in_the_rows_that_reverse": {"Al": 3, "Sc": 3, "Ga": 2}, "barrier_upwards_and_downwards_eV": {"r²SCAN+rVV10": [1.298, 1.309], "r²SCAN": [1.3, 1.312], "PBEsol": [1.158, 1.18], "LDA": [1.218, 1.226], "HSE06": [1.298, 1.295]}}, {"band": 2, "cations_in_the_rows_that_reverse": {"Ga": 3, "Sc": 3, "Al": 2}, "barrier_upwards_and_downwards_eV": {"r²SCAN+rVV10": [1.557, 1.092], "r²SCAN": [1.569, 1.11], "PBEsol": [1.418, 0.998], "LDA": [1.464, 1.038], "HSE06": [1.562, 1.113]}}, {"band": 3, "cations_in_the_rows_that_reverse": {"Al": 3, "Ga": 3, "Sc": 2}, "barrier_upwards_and_downwards_eV": {"r²SCAN+rVV10": [1.516, 1.881], "r²SCAN": [1.525, 1.894], "PBEsol": [1.382, 1.708], "LDA": [1.42, 1.744], "HSE06": [1.492, 1.854]}}], "in_r²SCAN+rVV10": {"lattice_Å": {"a": 3.277, "c": 5.11}, "shift_between_the_domains_as_a_share_of_the_pure_host's": 0.963, "wall's_area_in_the_cell_Å2": 116.0, "pure_host's_wall_energy_mJ_per_m2": 299, "bonds_and_charges": {"about": "An ion's neighbours are the counter-ions within 1.27 times the mean of its three shortest bonds.", "in_a_single_domain": {"Al": {"ions_by_number_of_neighbours": {"4": 40}, "shortest_mean_longest_bond_Å": [1.851, 1.91, 1.991], "least_and_most_Bader_charge": [2.48, 2.5]}, "N": {"least_and_most_Bader_charge": [-2.35, -1.71]}, "Sc": {"ions_by_number_of_neighbours": {"4": 40}, "shortest_mean_longest_bond_Å": [2.014, 2.071, 2.182], "least_and_most_Bader_charge": [1.87, 1.91]}, "Ga": {"ions_by_number_of_neighbours": {"4": 40}, "shortest_mean_longest_bond_Å": [1.907, 1.967, 2.038], "least_and_most_Bader_charge": [1.61, 1.66]}}, "within_2.9_Å_of_the_walls": {"Al": {"ions_by_number_of_neighbours": {"4": 22}, "shortest_mean_longest_bond_Å": [1.846, 1.906, 1.989], "least_and_most_Bader_charge": [2.49, 2.5]}, "N": {"least_and_most_Bader_charge": [-2.35, -1.7]}, "Sc": {"ions_by_number_of_neighbours": {"4": 20, "5": 1}, "shortest_mean_longest_bond_Å": [2.0, 2.077, 2.627], "least_and_most_Bader_charge": [1.87, 1.91]}, "Ga": {"ions_by_number_of_neighbours": {"4": 21}, "shortest_mean_longest_bond_Å": [1.89, 1.963, 2.146], "least_and_most_Bader_charge": [1.61, 1.67]}}}}, "gap_on_the_k-mesh,_which_misses_Γ,_in_a_single_domain_and_with_the_walls_eV": {"r²SCAN+rVV10": [3.88, 3.73], "HSE06": [4.78, 4.61]}, "structure_in_r²SCAN+rVV10": {"about": "The atoms within 2.9 Å of the plane where the domains were joined, in Å.", "cell": [[10.22, 0.0, 0.0], [0.0, 11.353, 0.0], [-0.053, 2.889, 24.667]], "atoms": ["Sc -0.154 4.573 -2.516", "Al 2.276 6.557 -2.497", "N 0.370 6.563 -2.615", "N 2.797 4.737 -2.413", "Ga -0.283 10.388 -2.551", "Sc 2.286 0.843 -2.504", "N 0.183 0.974 -2.470", "N 2.954 10.216 -2.455", "Ga 4.796 4.703 -2.449", "Sc 7.453 6.519 -2.426", "N 5.356 6.560 -2.436", "N 8.016 4.515 -2.442", "Ga 4.918 10.237 -2.528", "Al 7.472 0.830 -2.501", "N 5.590 0.689 -2.465", "N 8.012 10.386 -2.668", "Al -0.295 1.826 -0.824", "Al 2.304 3.746 -0.869", "N 0.384 3.576 -0.774", "N 2.908 1.989 -0.930", "Sc 0.005 7.455 -0.771", "Ga 2.271 9.326 -0.912", "N 0.217 9.521 -0.894", "N 2.631 7.436 -0.841", "Sc 4.996 1.835 -0.865", "Al 7.441 3.680 -0.851", "N 5.543 3.800 -0.929", "N 7.965 1.812 -0.843", "Ga 4.775 7.524 -0.887", "Sc 7.633 9.369 -0.850", "N 5.511 9.262 -0.990", "N 8.114 7.382 -0.694", "Ga 0.408 10.329 0.846", "Sc 2.705 0.870 0.834", "N -0.044 0.879 0.868", "N 2.455 10.162 0.821", "Ga 0.439 4.609 0.875", "Al 2.908 6.582 0.860", "N -0.157 6.412 1.069", "N 2.475 4.759 0.723", "Sc 5.280 10.246 0.827", "Ga 8.088 0.838 0.918", "N 4.784 0.854 0.906", "N 7.428 10.393 0.967", "Sc 5.443 4.773 0.859", "Al 8.170 6.455 0.939", "N 4.805 6.728 0.859", "N 7.583 4.654 0.822", "Al 0.420 7.466 2.494", "Ga 2.944 9.294 2.504", "N -0.204 9.245 2.302", "N 2.309 7.443 2.471", "Al 0.400 1.800 2.525", "Sc 2.867 3.744 2.498", "N -0.129 3.586 2.400", "N 2.288 1.768 2.621", "Al 5.503 7.449 2.444", "Ga 8.065 9.315 2.449", "N 4.894 9.203 2.568", "N 7.418 7.432 2.440", "Sc 5.469 1.822 2.538", "Ga 8.118 3.690 2.430", "N 4.936 3.778 2.589", "N 7.566 1.815 2.508"]}, "run_times": ["r²SCAN+rVV10 relaxation of the unit cell, with starts or steps proposed by the learned potential PET-MAD, and its Berry phases (4 atoms): 26 s on 8 vCPUs (AMD EPYC).", "r²SCAN+rVV10 relaxations and elastic bands of a clean wall in the DFT code, with starts or steps proposed by the learned potential PET-MAD (60 atoms): 322 s on 8 vCPUs (AMD EPYC).", "r²SCAN+rVV10 single points, with a search for lower electronic states (60 atoms): 61 s on 8 vCPUs (AMD EPYC).", "r²SCAN+rVV10 relaxations of the alloy's two single domains, in the DFT code, with starts or steps proposed by the learned potential PET-MAD (240 atoms): 676 s on 16 vCPUs (Intel Xeon 6975P-C).", "r²SCAN+rVV10 relaxations of the alloy with the wall at one place, in the DFT code, with starts or steps proposed by the learned potential PET-MAD, 5 runs (240 atoms): 370 to 872 s each on 16 vCPUs (AMD EPYC, Intel Xeon).", "r²SCAN+rVV10 elastic bands of one step of the wall, in the DFT code, with starts or steps proposed by the learned potential PET-MAD, 3 runs (240 atoms): 1,480 to 4,552 s each on 16 vCPUs (AMD EPYC, Intel Xeon).", "r²SCAN+rVV10 single points, with a search for lower electronic states (240 atoms): 3,484 s on 16 vCPUs (Intel Xeon).", "r²SCAN relaxation of the unit cell, with starts or steps proposed by the learned potential PET-MAD, and its Berry phases (4 atoms): 22 s on 8 vCPUs (AMD EPYC).", "r²SCAN single points, with a search for lower electronic states (240 atoms): 4,772 s on 16 vCPUs (Intel Xeon).", "PBEsol relaxation of the unit cell, with starts or steps proposed by the learned potential PET-MAD, and its Berry phases (4 atoms): 20 s on 8 vCPUs (AMD EPYC).", "PBEsol single points, with a search for lower electronic states (240 atoms): 878 s on 16 vCPUs (Intel Xeon).", "LDA relaxation of the unit cell, with starts or steps proposed by the learned potential PET-MAD, and its Berry phases (4 atoms): 17 s on 8 vCPUs (AMD EPYC).", "LDA single points, with a search for lower electronic states (240 atoms): 593 s on 16 vCPUs (Intel Xeon).", "HSE06 relaxation of the unit cell, with starts or steps proposed by the learned potential PET-MAD (4 atoms): 19 s on 8 vCPUs (AMD EPYC).", "HSE06 single points, with a search for lower electronic states (240 atoms): 13,898 s on 32 vCPUs (Intel Xeon)."]}